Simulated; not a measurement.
{"formula": "Sc3Ni2Cu3", "space_group": "P-62m", "property": "relaxed structure and formation energy", "method": {"name": "r²SCAN", "program": "dft", "known_error": "On alloys and other crystals with few anions or none in our tests, it missed measured formation enthalpies by 0.05 eV per atom and volumes by 1.5% on average. Its competing phases and elements may have used any of our builds. Put on one zero, their energies agreed within 0.13 meV per atom in nine of ten, but about one magnetic run in fifty ended in another state."}, "notes": ["A learned potential took the relaxation's first steps, and DFT finished it. No distortion of lower symmetry was looked for, except any that an order of spins or orbitals brings, so the crystal may be unstable against one.", "The hull is built from a list of measured and predicted phases of these elements, in the same method. Most of those were relaxed by a learned potential and then loosely by DFT, which in a few left the potential's cell as it was.", "In our tests the cohesive energies of 22 transition metals missed by 0.4 eV per atom on average, and a compound carries its elements' errors in proportion.", "The states at the Fermi level are averaged over about 0.1 eV.", "The formation energy is relative to hcp Sc (ferromagnetic in r²SCAN, unlike the real metal; the moments lower that metal by about 40 meV per Sc atom), ferromagnetic fcc Ni and fcc Cu.", "Our list of phases has no other structure of this formula, so none was compared."], "structure": {"cell": {"a": 6.493, "c": 3.388}, "sites": [["Sc", "3f", 0.4004, 0, 0], ["Ni", "2d", "1/3", "2/3", 0.5], ["Cu", "3g", 0.7721, 0, 0.5]], "relaxed_in": "r²SCAN", "before_relaxation": {"source": "a calculated one from the Alexandria database", "space_group": "P-62m", "cell": {"a": 6.607, "c": 3.357}, "sites": [["Sc", "3f", 0.4048, 0, 0], ["Ni", "2d", "1/3", "2/3", 0.5], ["Cu", "3g", 0.7719, 0, 0.5]]}}, "values": {"formation_energy_eV_per_atom": -0.292, "energy_above_hull_meV_per_atom": 53, "cohesive_energy_eV_per_atom": 4.43, "band_gap_eV": 0.0, "states_at_fermi_level_per_eV_per_atom": 0.68, "unenhanced_sommerfeld_coefficient_mJ_per_K2_per_mol_of_atoms": 1.61, "density_g_per_cm3": 5.94, "volume_Å3_per_atom": 15.46, "magnetic_order": "none", "dimensions_of_bonding": 3, "is_polar": false, "nearest_neighbours_Å": {"Cu–Cu": 2.56, "Ni–Cu": 2.58, "Sc–Ni": 2.61}, "neighbours": {"Sc": "4 Ni at 2.61 Å, 6 Cu (4 at 2.82 and 2 at 2.95 Å) and 6 Sc (2 at 3.39 and 4 at 3.43 Å)", "Ni": "3 Cu at 2.58 Å and 6 Sc at 2.61 Å", "Cu": "2 Cu at 2.56 Å, 2 Ni at 2.58 Å and 6 Sc (4 at 2.82 and 2 at 2.95 Å)"}, "shortest_distances_of_other_pairs_Å": {"Ni–Ni": 3.39}, "lowest_mixture_of_other_formulas": [{"formula": "Sc2Ni2Cu", "space_group": "Immm", "share_of_atoms": 0.625, "formation_energy_eV_per_atom": -0.406, "structure_is_from": "Alexandria"}, {"formula": "ScCu2", "space_group": "I4/mmm", "share_of_atoms": 0.375, "formation_energy_eV_per_atom": -0.245, "structure_is_from": "the Materials Project"}], "energy_above_that_mixture_meV_per_atom": 53}, "notes_on_the_results": {"notes": ["No lower state came from starting with parallel or opposed spins."]}, "run_times": {"relaxation_and_ground_state": ["The learned potential PET-OMat, first guess at the structure, which DFT may not use (8 atoms): 10 s on 4 vCPUs (AMD EPYC).", "r²SCAN single point, 9 runs: from 10 s (8 atoms, 432 k-points, light settings) to 40 s (16 atoms, 6×6×6 k-mesh, spin-polarised, light settings) on 4 vCPUs (Intel Xeon), summing to 4.0 min.", "r²SCAN single point, 3 runs (16 atoms, spin-polarised, light settings): from 12 s to 14 s (both of those: 216 k-points) on 16 vCPUs (AMD EPYC), summing to 39 s.", "r²SCAN relaxation (8 atoms, 396 k-points, 5 steps): 30 s on 4 vCPUs (Intel Xeon).", "r²SCAN relaxation (8 atoms, 960 k-points, 5 steps): 7 s on 16 vCPUs (AMD EPYC).", "r²SCAN single point with band energies (8 atoms, 432 k-points, bands at 158 k-points): 25 s on 4 vCPUs (Intel Xeon).", "Together these used 32 vCPU-minutes."]}}